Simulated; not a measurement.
{"subject": "Diffusion of one Sn adatom on Mo(110)", "series": ["Adatoms on Mo(110), in which the adatom changes", "Sn adatoms on metals' bcc (110) faces, in which the substrate's metal changes"], "substrate": "The cell has Mo₆₄ and one adatom, in 10.89 × 10.89 Å at 109°, and is 22.2 Å high. It was cut from the bcc crystal (a = 3.143 Å in r²SCAN+rVV10), with close-packed rows along x, and its lowest 32 atoms are held. The clean slab was relaxed in each semilocal method, also from one random shake, which found nothing lower by over 0.02 eV. No other reconstruction was tried, whatever the real face does.", "method": {"r²SCAN+rVV10": "Plane-wave PAW in the DFT code, with a cutoff of 450 eV (the middle of a smooth one), 3 × 3 k-points centred on Γ, Gaussian smearing of 0.15 eV extrapolated to zero, and a dipole correction. Sites and saddles were run without spin, unless a test of each found a lower magnetic state. Each site and saddle is converged to 0.03 eV/Å on DFT's own forces, and each saddle's DFT curvature along its path is negative or nearly zero, unless a doubt says otherwise. Forces had an SCF tolerance of 1e-6 eV an atom, which is looser than the default. Each energy had the default, and the program's search for lower electronic states.", "PBEsol": "Converged in the same way at its own lattice constant (-0.4%), with a cutoff of 420 eV. Its points began at r²SCAN+rVV10's, and it had no search of its own for other sites or paths.", "RPBE": "Converged in the same way at its own lattice constant (+1.0%), with a cutoff of 420 eV. Its points began at r²SCAN+rVV10's, and it had no search of its own for other sites or paths.", "search": "The learned potential PET-MAD-S v1.6.0 and then PET-OMAD-S v1.0.0, corrected to this case's 10 r²SCAN+rVV10 points, proposed the structures. From 6 unlike places it found 1 site and traced 2 paths between sites, and 2 exchanges with one surface atom, of which DFT followed the lowest if it came within about 0.6 eV of the hops. Every energy here is DFT's, but which sites a saddle joins, and the stability of each point in other directions, rest on that corrected potential. An exchange that DFT didn't follow can still end far below the adatom's lowest site.", "left_out": "The energies have no zero-point or thermal part, and no spin–orbit coupling. The cell is neutral, and the surface has no defects but those named."}, "known_errors": ["Against 87 measured barriers on flat faces, mostly of metals, r²SCAN+rVV10's median error is 26% (0.08 eV), more often too high than too low, which misses our mark of 20%. Between cases that share an adatom or a substrate and differ by over 0.1 eV, it has the right order in 169 of 186 pairs, with a mean error of 47% of the mean difference. The measurements have errors too, and those of different laboratories sometimes differ severalfold. On the 67 that all three have, the median errors are 25% in r²SCAN+rVV10, 26% in PBEsol and 19% in RPBE.", "Against 26 measured adsorption energies of metal atoms, nearly all on metals, r²SCAN+rVV10's median error is 26% (0.53 eV; always guessing the measured median gives 15%), and it binds too strongly in 21. That misses our mark of 10%.", "A harder search from other starts, begun on another potential, was made for 24 random cases of this sort. It changed none of 31 barriers by over 0.03 eV, and 2 more had a value in only one of the searches. Rearranged structures are only met by chance, and it met one over 0.1 eV below the usual search's lowest in 1 of those cases. In one its lowest site was 1.6 eV (20%) higher.", "In 15 random cases on flat metals, two more layers with a finer k-mesh and more vacuum changed barriers by a mean of 0.01 eV (2% of their mean size) and at most 0.03 eV, and adsorption energies by a mean of 0.04 eV (1% or less of their mean size) and at most 0.14 eV. In 1 case the larger cell gave no barrier. In one more the two cells' lowest sites were unlike structures, 2.8 eV apart.", "In 11 random cases on flat metals, a wider cell changed barriers by a mean of 0.01 eV (3% of their mean size) and at most 0.07 eV, and adsorption energies by a mean of 0.04 eV (1% of their mean size) and at most 0.11 eV. In one more the two cells' lowest sites were unlike structures, 1.1 eV apart."], "meanings": "An adsorption energy is from the clean slab and the free atom, and is negative where the atom binds. A barrier for hopping is the highest saddle on the lowest route that was found from the adatom's lowest site to a copy of it, less that site's energy. A structure counts as rearranged, and not as a site, if an atom of the slab has left its place, or if the adatom lies over 2 Å below where it would touch the slab from above (by covalent radii).", "energies_eV": {"barrier for hopping, in the easiest direction": {"r²SCAN+rVV10": 0.451, "PBEsol": 0.426, "RPBE": 0.375}, "adsorption energy": {"r²SCAN+rVV10": -4.646, "PBEsol": -4.712, "RPBE": -3.858}}, "agreement_between_methods": ["The barrier for hopping spans 0.076 eV among these 3 methods, or 18% of their mean size.", "The adsorption energy spans 0.854 eV among these 3 methods, or 19% of their mean size.", "They agree on the sign of each energy that more than one of them gives."], "rates_per_second": {"about": "At 25, 100, 250 and 400 °C, for crossing one copy of that saddle from the site that its barrier counts from, by transition-state theory with no tunnelling or recrossing. Every method takes r²SCAN+rVV10's prefactors, which treat the adatom alone, on a held slab, as a quantum harmonic oscillator. The prefactors haven't been checked against measurements, and an error of 0.1 eV in a barrier changes a rate 49-fold at 25 °C and 5.6-fold at 400 °C.", "hopping, in the easiest direction": {"prefactor": "2.0e12, 2.0e12, 2.0e12, 2.0e12 (from vibrations of 1.7, 2.8 and 4.2 THz at the site, and 2.4 and 4.2 THz across the saddle)", "r²SCAN+rVV10": "4.8e4, 1.6e6, 9.1e7, 8.5e8", "PBEsol": "1.3e5, 3.6e6, 1.6e8, 1.3e9", "RPBE": "9.3e5, 1.7e7, 4.9e8, 3.1e9", "fastest_over_slowest": "19, 11, 5.4, 3.7"}}, "routes_in_r²SCAN+rVV10": {"barrier for hopping, in the easiest direction": "Routes of this height span the whole plane. On the corrected potential one of them has 1 move, of 2.7 Å, and advances by (-0.9, 2.6) Å."}, "sites_and_saddles_in_r²SCAN+rVV10": {"lowest site": {"place": "a long bridge (the lattice's own site)", "nearest_neighbours_A": "2 Mo at 2.73, 2 Mo at 3.06", "height_over_the_clean_slab's_outermost_atom_A": 2.18, "most_displaced_atom_of_the_slab": "Mo, by 0.08 Å", "adatom's_Bader_charge_e": -0.14, "adatom's_Hirshfeld_moment_muB": 0.0, "change_in_the_work_function_eV": 0.0, "atoms_around_the_adatom_A": "Sn 0.00 0.00 0.00; Mo 0.95 1.35 -2.18; Mo -0.95 -1.35 -2.18; Mo -1.80 1.27 -2.12; Mo 1.80 -1.28 -2.12; Mo 0.00 0.00 -4.31"}, "saddle of the hop": {"energy_over_the_lowest_site_eV": 0.451, "place": "a short bridge", "nearest_neighbours_A": "2 Mo at 2.74", "height_over_the_clean_slab's_outermost_atom_A": 2.3, "most_displaced_atom_of_the_slab": "Mo, by 0.11 Å", "adatom's_Bader_charge_e": -0.05, "adatom's_Hirshfeld_moment_muB": 0.0, "change_in_the_work_function_eV": -0.01, "adatom's_rough_share_of_the_motion_along_the_path": 0.98, "atoms_around_the_adatom_A": "Sn 0.00 0.00 0.00; Mo 1.46 0.04 -2.31; Mo -1.46 -0.04 -2.31; Mo 0.44 2.53 -2.24; Mo -0.44 -2.53 -2.24; Mo 2.27 -2.56 -2.27; Mo -2.27 2.56 -2.27"}}, "clean_surface": {"work_function_eV": {"r²SCAN+rVV10": 4.75, "PBEsol": 4.72, "RPBE": 4.43}, "top_layer's_d_band_centre_from_the_Fermi_level_eV": {"r²SCAN+rVV10": {"Mo": -0.22}}}, "free_atom": {"moment_muB": {"r²SCAN+rVV10": 2.0, "PBEsol": 2.0, "RPBE": 2.0}, "has_fractional_occupations_in": ["PBEsol"]}, "run_times": ["r²SCAN+rVV10 relaxation of a bulk metal in the DFT code (1 atoms): 9 s on 8 vCPUs (AMD EPYC).", "r²SCAN+rVV10 relaxation of a clean slab (64 atoms): 388 s on 16 vCPUs (AMD EPYC).", "search for sites and paths on the learned potential PET-MAD-S v1.6.0 (65 atoms): 124 s on 8 vCPUs (Intel Xeon).", "r²SCAN+rVV10 single points that steer the search in the DFT code, 2 runs (65 atoms): 64 to 375 s each on 16 vCPUs (Intel Xeon, Intel Xeon 6975P-C).", "search for sites and paths on the learned potential PET-OMAD-S v1.0.0, corrected to the DFT points so far, 2 runs (65 atoms): 108 to 235 s each on 8 vCPUs (AMD EPYC).", "r²SCAN+rVV10 points that settle a minimum, and its search for lower states, in the DFT code (65 atoms): 469 s on 16 vCPUs (AMD EPYC).", "r²SCAN+rVV10 points that settle a saddle, and its search for lower states, in the DFT code (65 atoms): 590 s on 16 vCPUs (AMD EPYC).", "r²SCAN+rVV10 single point of a clean slab, with the search for lower states, in the DFT code (64 atoms): 391 s on 16 vCPUs (AMD EPYC).", "r²SCAN+rVV10 states of a free atom in the DFT code (1 atoms): 148 s on 8 vCPUs (AMD EPYC).", "r²SCAN+rVV10 single points for the adatom's vibrations in the DFT code, 2 runs (65 atoms): 598 to 624 s each on 16 vCPUs (Intel Xeon).", "PBEsol relaxation of a bulk metal in the DFT code (1 atoms): 7 s on 8 vCPUs (AMD EPYC).", "PBEsol relaxation of a clean slab, 2 runs (64 atoms): 19 to 195 s each on 16 vCPUs (AMD EPYC).", "PBEsol single point of a clean slab, with the search for lower states, in the DFT code (64 atoms): 199 s on 16 vCPUs (AMD EPYC).", "PBEsol states of a free atom in the DFT code (1 atoms): 70 s on 8 vCPUs (AMD EPYC).", "PBEsol points that settle a minimum, and its search for lower states, in the DFT code (65 atoms): 642 s on 16 vCPUs (Intel Xeon).", "PBEsol points that settle a saddle, and its search for lower states, in the DFT code (65 atoms): 303 s on 16 vCPUs (Intel Xeon).", "RPBE relaxation of a bulk metal in the DFT code (1 atoms): 7 s on 8 vCPUs (AMD EPYC).", "RPBE relaxation of a clean slab, 2 runs (64 atoms): 21 to 323 s each on 16 vCPUs (AMD EPYC).", "RPBE single point of a clean slab, with the search for lower states, in the DFT code (64 atoms): 215 s on 16 vCPUs (AMD EPYC).", "RPBE states of a free atom in the DFT code (1 atoms): 39 s on 8 vCPUs (AMD EPYC).", "RPBE points that settle a minimum, and its search for lower states, in the DFT code (65 atoms): 268 s on 16 vCPUs (AMD EPYC).", "RPBE points that settle a saddle, and its search for lower states, in the DFT code (65 atoms): 235 s on 16 vCPUs (AMD EPYC)."]}